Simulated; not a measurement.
{"step": "CH3CH(CH2)OH* → CH3C(CH2)OH* + H*", "face": "Ir(111)", "about": "Part of a network of reactions for the thermal atomic layer deposition of Ir on itself. The slab was cut from the crystal at rev-vdW-DF2's lattice (a = 3.859 Å), and is 11.1 Å thick, with its lowest 67% of atoms held. In rev-vdW-DF2's tests of this slab with Cl, CO and an adatom, a finer k-mesh than the energies' moved an energy of adsorption by up to 0.02 eV (1.0%), a wider cell (where the site was the same) by 0.05 eV (2.3%), and more held layers by 0.06 eV (2.9%), where the percentages are of those energies' mean size.", "method": "Plane-wave PAW DFT in our DFT code. rev-vdW-DF2 made the structures and vibrations, from starts that learned potentials proposed, and r²SCAN+rVV10, optB88-vdW and RPBE are single points on those structures. optB88-vdW is close kin to rev-vdW-DF2, so their agreement shows little, and RPBE has no dispersion, so it binds large fragments too weakly. A star marks what is adsorbed. Each fragment is alone in its cell on a clean face, where a film that grows is crowded and rough. Energies are electronic, with no zero-point energy unless they say so. The slab is Ir96, with its lowest 64 atoms held, in a cell of 1.03 nm² by 30 Å, with a dipole correction. Its k-mesh is 2×2 shifted for structures and 3×3 shifted for energies, which are extrapolated from a Gaussian smearing of 0.2 eV. Each energy had a search for lower electronic states. rev-vdW-DF2's also tested for a magnet, and the other methods have spin only where it found one. Wavenumbers are with the slab held still, so by the reduced mass the stretch of a bond to one of its atoms is too low, by up to about half where that atom is much the lighter. Reactants and products are each at their lowest found, and apart, from runs that aren't among those timed here. Atoms count as bonded within 1.22 times the sum of their covalent radii plus 0.1 Å, and hollows of different stacking aren't told apart.", "search": "The learned potential PET-MAD began 18 scans and 40 guesses with the bonds half made, and refined the lowest, which it also tried at 24 other places. Another learned potential climbed from 32 copies of the lowest tops. DFT tried 4 of the lowest paths, and a lower one may exist. Moves between sites and conformers are taken to be faster than the step. One calculator jumped between all these structures, which is the likely cause of any warning on its trajectory's energy.", "known_errors": ["Against 15 barriers of small molecules on Ru, Rh, Ir and NiAl, derived from measurements (three are those of functionals that match molecular beams, one of them RPBE), the mean absolute error was 0.41 eV (46% of the mean size) in rev-vdW-DF2, 0.50 (55%) in r²SCAN+rVV10, 0.35 (39%) in optB88-vdW and 0.16 (18%) in RPBE. On average rev-vdW-DF2 put the 7 from the gas 0.56 eV (77%) too low, the 5 splittings on the surface 0.29 eV (31%) too low and the 3 recombinations 0.28 eV (22%) too high. In rev-vdW-DF2, 29 differences between them of over 0.2 eV (0.87 on average) were 58% off, and 86% had the right sign. So rev-vdW-DF2 missed our pass mark (0.2 eV and 25%, with differences under 50% off and 85% right in sign). RPBE met it. Trends between faces are barely tested. No measured case had a halogen, a precursor or a large ligand, or was on Mo or a silicide.", "A random 162 steps were searched again on PET-MAD alone, about three times as hard and from another seed. In rev-vdW-DF2 its top was over 0.1 eV lower (about 14% of a typical barrier) in 24, and that much higher in 11. Only 10 of the lower ones were converged saddles that lead to the products, and those were at most 0.5 eV lower.", "As a test of the program alone, VASP made r²SCAN+rVV10 single points on the same structures for 1099 steps of smaller fragments without spin. Its barriers differed from our DFT code's by a mean 0.004 eV (0.6% of their mean size), and by at most 0.03."], "outcome": "The top is a saddle that was converged on DFT's forces, with a negative curvature along its mode. DFT relaxations from its two sides gave the structures before and after it. Those could stop at 0.05 eV/Å, so either may be a shelf and no true minimum.", "top_above_the_reactants_eV": {"rev-vdW-DF2": 0.45, "r²SCAN+rVV10": 0.51, "optB88-vdW": 0.49, "RPBE": 0.44, "range": "0.07 eV, 15% of their mean size (0.06 eV without RPBE)"}, "reaction_energy_eV": {"rev-vdW-DF2": -0.29, "r²SCAN+rVV10": -0.36, "optB88-vdW": -0.22, "RPBE": -0.02, "range": "0.34 eV, 153% of their mean size (0.14 eV without RPBE)", "signs": "too near zero to tell"}, "rates": {"about": "By transition-state theory, at kT/h over the highest in free energy of the top and the two sides, with no tunnelling, diffusion or count of equivalent paths. Where two fragments meet, a constant is per site, and is to be multiplied by both coverages. The adsorbate's atoms vibrate harmonically on a rigid slab, with imaginary modes and those under 50 cm⁻¹ raised to that, which understates the entropy of what is loosely bound.", "°C": [200, 300, 400], "forward": {"rev-vdW-DF2_zero_point_change_to_the_top_eV": -0.18, "rev-vdW-DF2_prefactor_over_the_top_at_300_°C_per_s": "1.6e+13", "log10_rate_constant_per_s": {"rev-vdW-DF2": [10.3, 10.9, 11.3], "r²SCAN+rVV10": [9.6, 10.3, 10.8], "optB88-vdW": [9.9, 10.5, 11.0], "RPBE": [10.4, 10.9, 11.3], "range": [0.8, 0.6, 0.5], "range_without_RPBE": [0.7, 0.6, 0.5]}}, "backward": {"rev-vdW-DF2_zero_point_change_to_the_top_eV": -0.04, "rev-vdW-DF2_prefactor_over_the_top_at_300_°C_per_s": "4.3e+13", "log10_rate_constant_per_s": {"rev-vdW-DF2": [6.1, 7.5, 8.4], "r²SCAN+rVV10": [4.8, 6.3, 7.5], "optB88-vdW": [6.5, 7.8, 8.7], "RPBE": [9.1, 9.9, 10.5], "range": [4.3, 3.6, 3.0], "range_without_RPBE": [1.7, 1.5, 1.2]}}}, "in_rev-vdW-DF2": {"apart": {"CH3CH(CH2)OH*": "C to 1 Ir; O to 1 Ir", "CH3C(CH2)OH*": "C to 1 Ir (×2); O to 1 Ir", "H*": "H to 1 Ir"}, "along_the_path": {"before": {"eV_against_the_top_on_the_structures_mesh": -0.09, "parting_C4–H5_Å": 1.23, "bonded": "C to 1 Ir; H to 1 Ir"}, "top": {"eV_against_the_top_on_the_structures_mesh": 0.0, "parting_C4–H5_Å": 1.6, "bonded": "C to 1 Ir; H to 1 Ir"}, "after": {"eV_against_the_top_on_the_structures_mesh": -0.28, "parting_C4–H5_Å": 2.67, "bonded": "C to 1 Ir; H to 1 Ir"}}, "at_the_top": {"bonds_to_the_slab_Å": {"C1–Ir(s)": [2.14], "H5–Ir(s)": [1.66]}, "own_bonds_Å": {"C1–C4": 1.48, "C4–C6": 1.5, "C4–O10": 1.33}, "bader_charge_e": 0.15, "bader_charges_e": {"C1": -0.11, "C4": 0.63, "C6": 0.04, "O10": -1.07}, "work_function_eV": {"clean": 5.75, "with_it": 4.79}, "d_band_centre_of_the_bonded_atoms_when_clean_eV": -2.13, "largest_move_of_a_slab_atom_Å": 0.12, "wavenumbers_cm-1": "491i 60 88 112 157 194 227 332 446 480 551 614 688 701 827 961 970 1028 1060 1111 1305 1341 1364 1403 1421 1428 1755 2935 2948 3012 3017 3055 3121", "structure_Å": "C1 0.00 0.00 2.25; H2 0.19 -1.02 2.63; H3 -1.01 0.32 2.53; C4 1.00 0.92 2.84; H5 1.29 2.02 1.71; C6 0.57 1.98 3.80; H7 0.28 1.48 4.75; H8 1.38 2.69 4.01; H9 -0.31 2.52 3.42; O10 2.23 0.48 3.08; H11 2.49 -0.21 2.39; Ir(s) 0.00 -0.21 0.12; Ir(s) 1.36 2.15 0.05"}}, "run_times": ["a search for a fragment's poses with the learned potential PET-MAD (107 atoms): 806 s on 16 vCPUs (AMD EPYC).", "a search for a step's saddles with the learned potential PET-MAD (107 atoms): 959 s on 16 vCPUs (AMD EPYC).", "rev-vdW-DF2 search for a saddle and its ends in our DFT code, with the learned potential PET-MAD choosing the steps, 2 runs (107 atoms): 1,026 to 1,388 s each on 16 vCPUs (AMD EPYC).", "rev-vdW-DF2 relaxation of a slab in our DFT code (96 atoms): 58 s on 16 vCPUs (AMD EPYC).", "rev-vdW-DF2 single point on a slab in our DFT code, with a search for lower electronic states, 3 runs (96 to 107 atoms): 37 to 746 s each on 16 vCPUs (AMD EPYC).", "r²SCAN+rVV10 single point on a slab in our DFT code, with a search for lower electronic states, 2 runs (96 to 107 atoms): 276 to 463 s each on 16 vCPUs (AMD EPYC).", "optB88-vdW single point on a slab in our DFT code, with a search for lower electronic states, 2 runs (96 to 107 atoms): 70 to 161 s each on 16 vCPUs (AMD EPYC).", "RPBE single point on a slab in our DFT code, with a search for lower electronic states, 2 runs (96 to 107 atoms): 52 to 95 s each on 16 vCPUs (AMD EPYC).", "searches for saddles and their ends with a learned potential, and not DFT (107 atoms): 18 s on one shared H100.", "rev-vdW-DF2 force constants of an adsorbate by finite differences in our DFT code, 2 runs (107 atoms): 1,199 to 1,372 s each on 16 vCPUs (AMD EPYC)."]}